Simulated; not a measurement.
{"formula": "TbSF", "space_group": "P4/nmm", "property": "point defect", "of": {"defect": "interstitial Tb"}, "method": {"name": "HSE06 supercell at one k-point, with the atoms held where r²SCAN left them after a search in PBEsol, and corrected for its size, with the 4f electrons of Tb held in the core, as many as Tb³⁺ has", "program": "VASP 6.6.1, with our DFT code for the band gap and the permittivities, and pydefect 0.10.1 for the correction", "known_error": "This sort of defect wasn't checked systematically, but donors' levels deeper than 0.1 eV were 0.3 eV from measured ones on average, and anion vacancies' 0.5 eV; any level at which the 4f shell of Tb gains or loses an electron is missing, and so is any charge that needs one."}, "notes": ["Charges from +3 to +1 were calculated, in a supercell of 48 atoms whose images lie 10.2 Å apart. There, at one mean-value k-point, away from Γ, VASP relaxed six defect structures with PBEsol, and then, with r²SCAN, the best at each charge that the defect held. A relaxation stops, often at its first step in the second functional, once it is predicted to gain under 4 meV more in the first or 8 meV in the second, and that gain is counted. One that runs out of steps may have up to 50 meV left. The size correction (after Kumagai and Oba) uses a static permittivity of 13.9 to 15.7 by axis.", "Only its likeliest places were calculated, so a lower one may have been missed. Only the nearest neighbours are listed, so longer bonds may be left out.", "A shallow level's depth isn't the hybrid's own, since the model takes its mass and permittivity from the study in r²SCAN.", "The remaining notes are on the crystal's structure and ground state.", "Tb is calculated as trivalent, with its 4f electrons held in the core, so their moment and levels are left out. Its PAW file is pslibrary's, regenerated with an added f projector that was set by agreement with VASP.", "Tb's filled 4f level can really lie above the anions' bands, and narrow the gap greatly.", "The gap in r²SCAN is typically 20 to 30% too narrow, by our tests."], "caution": "Some of these results are doubtful; see the notes after them.", "values": {"host_band_gap_eV": 2.17, "stable_charges": [3, 2, 1, 0], "further_charges_may_be_stable": true, "transition_levels": [{"charges": "+3/+2", "above_valence_band_eV": 1.96, "below_conduction_band_eV": 0.21, "kind": "shallow donor"}, {"charges": "+2/+1", "above_valence_band_eV": 2.08, "below_conduction_band_eV": 0.09, "kind": "shallow donor"}, {"charges": "+1/0", "above_valence_band_eV": 2.15, "below_conduction_band_eV": 0.02, "kind": "shallow donor"}]}, "structure": {"origin_choice": 2, "cell": {"a": 3.791, "c": 6.813}, "sites": [["Tb", "2c", 0.25, 0.25, 0.2265], ["S", "2c", 0.25, 0.25, 0.6459], ["F", "2a", 0.75, 0.25, 0]], "relaxed_in": "r²SCAN", "starting_structure": "a measured one from the Crystallography Open Database"}, "ground_state": {"method": "r²SCAN", "program": "our DFT code", "energy_above_hull_meV_per_atom": 0, "magnetic_order_without_4f_moments": "none"}, "notes_on_the_results": {"notes": ["VASP then ran HSE06 on two of the defect's structures and on the perfect cell, with the atoms held. Those are the states that were stable in r²SCAN or might become so, and the hybrid hasn't tested any other charge. The valence-band top is the perfect cell's highest level, moved by r²SCAN's step from its k-point to the true top, and the gap of 2.2 eV is HSE06's by our DFT code. The 4f electrons of Tb are held in the core, so any band edge, level or trapping that they would bring is left out.", "As the Fermi level rises through the gap, the defect's charge goes from +3 to +2, then +1, then 0. (+3/+2) is shallow: no deeper state of its electron was found, and a hydrogen-like model with a calculated band mass of 0.39 free-electron masses binds it by roughly 0.21 eV. (+2/+1) is shallow: no deeper state of its electron was found, and a hydrogen-like model with a calculated band mass of 0.39 free-electron masses binds it by roughly 0.092 eV. (+1/0) is shallow: no supercell had that charge, and a hydrogen-like model with a calculated band mass of 0.39 free-electron masses binds it by roughly 0.023 eV. No negative state was found to be stable in the gap.", "Counting from the valence-band top, the study from r²SCAN's energies, in the same gap, has (+3/+2) shallow, about 0.21 eV from the conduction-band bottom by a hydrogen-like model; (+2/+1) shallow, about 0.092 eV from the conduction-band bottom by a hydrogen-like model; (+1/0) shallow, about 0.023 eV from the conduction-band bottom by a hydrogen-like model.", "At a charge of +3, it has 5 S at 2.35 to 2.64 Å and 1 Tb at 2.70 Å, and one Tb atom has moved 1.2 Å away from it.", "In HSE06 some of the charge is in a band at a charge of +2, so that state is left out.", "At a charge of +3, HSE06 leaves a force of 0.8 eV/Å, net of any in the perfect cell, on an atom, so that state might gain up to some tenths of an eV by relaxing.", "No run was made at a charge of 0, so a deeper state there isn't ruled out. No run was made at a negative charge, since the search stops where PBEsol shows no level of the defect's own for more electrons, so such a state isn't ruled out.", "These further numbers aren't settled. A state at a charge of +2 isn't counted, since some of the charge is in a band. If it is counted, then by HSE06's own states, at +3 and +2, (+3/+2) lies 0.19 eV inside the conduction band. The energy of so spread an electron depends on the cell. At its one k-point, the perfect crystal's lowest empty level lies 0.89 eV above the conduction-band bottom, and the electron gains up to 0.17 eV by exchange with itself."]}, "run_times": {"this_property": ["Our DFT code, r²SCAN single point (6 atoms, 100 k-points): 4 s on 4 vCPUs (AMD EPYC).", "Our DFT code, HSE06 single point (6 atoms, 108 k-points): 9 s on 16 vCPUs (AMD EPYC).", "Our DFT code, r²SCAN single point with band energies (6 atoms, 216 k-points, bands at 4 k-points): 4 s on 4 vCPUs (AMD EPYC).", "Our DFT code, r²SCAN DFPT Γ-point phonons, permittivity and Born charges with their ground state (6 atoms, 150 k-points, 600-point k-mesh for the field's response in a reduced basis, 1,568-point k-mesh for the sum of the electric susceptibility): 98 s on 4 vCPUs (AMD EPYC).", "pydefect, finite-size charge corrections, 10 runs: 2 to 3 s each on 4 vCPUs, summing to 23 s.", "Its runs, timed or not, include those on the perfect crystal, and the semilocal search for the defect's structures."]}}